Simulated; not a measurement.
{"formula": "TlNpSe2F", "space_group": "P2_1/m", "property": "effective masses", "method": {"name": "r²SCAN+rVV10 without spin–orbit coupling or phonons, as the bare bands' conductivity masses, averaged over each edge's carriers at 300 K", "program": "The DFT code and BoltzTraP2 26.3.1"}, "notes": ["The layers lie in the ab plane.", "A carrier's mass is the harmonic mean over directions.", "The distance to the next band is the least at one k-point, among the states within 0.1 eV of the edge.", "The moments are held in their order, which a real crystal may have lost at 300 K. Another order, even of nearly the same energy, can halve or double a heavy mass.", "Values are capped at 50 mₑ. A heavier mass is only rough, and the interpolation's noise can make it far too light.", "In reality an actinide's 5f bands are much changed by spin–orbit coupling and by correlation, which are left out, so the figures for any edge that is made of them are only a rough guide.", "The remaining notes are on the crystal's structure and ground state.", "A partly filled 5f shell has several states in r²SCAN, and a calculation can end in one that is up to 0.1 eV per atom above the lowest, with another gap and another ranking of the magnetic orders.", "The ground state's moments on neptunium are the spins alone, without the orbital moments that spin–orbit coupling brings. The real moments on neptunium, and their order, may be quite different, or they may vanish.", "r²SCAN puts the filled 5f levels of neptunium too high and the empty ones too low, so the real gap may be much wider than r²SCAN's.", "r²SCAN+rVV10 can choose the wrong magnetic order, or give one to a crystal that really has none."], "caution": "Some of these results are doubtful; see the notes after them.", "values": {"electron_mass_mₑ": 10, "electron_masses_by_direction_mₑ": {"along b": 3.8, "at 4° from c": "over 50", "at 4° from the normal to the bc plane": "over 50"}, "electron_mass_within_layers_mₑ": 7.3, "electron_density_of_states_mass_mₑ": 16, "effective_density_of_conduction_states_at_300_K_per_cm3": 1.7e+21, "distance_to_the_next_conduction_band_of_its_spin_eV": 0.0, "hole_mass_mₑ": 3.8, "hole_masses_by_direction_mₑ": {"along b": 1.5, "at 5° from a": 9.8, "at 5° from the normal to the ab plane": 36}, "hole_mass_within_layers_mₑ": 2.6, "hole_density_of_states_mass_mₑ": 6.0, "effective_density_of_valence_states_at_300_K_per_cm3": 3.6e+20, "distance_to_the_next_valence_band_of_its_spin_eV": 0.0}, "structure": {"cell": {"a": 7.801, "b": 4.172, "c": 8.928, "beta": 106.5}, "sites": [["Tl", "2e", 0.2286, 0.25, 0.3131], ["Np", "2e", 0.3117, 0.25, 0.8189], ["Se", "2e", 0.6593, 0.25, 0.3821], ["Se", "2e", 0.6947, 0.25, 0.9605], ["F", "2e", 0.0331, 0.25, 0.7429]], "relaxed_in": "r²SCAN+rVV10", "starting_structure": "a calculated one from the Alexandria database"}, "ground_state": {"method": "r²SCAN+rVV10", "program": "dft", "energy_above_hull_meV_per_atom": 123, "magnetic_order": "antiferromagnetic"}, "notes_on_the_results": {"notes": ["Electrons: 3.76 mₑ along b, 54 at 4° from c and 160 at 4° from the normal to the bc plane, with a harmonic mean of 10.3. Within the layers the mass runs from 3.76 mₑ along b to 130 along a, with a harmonic mean of 7.31, or 7.00 with the heavier counted as 50. Their density-of-states mass, with all bands and valleys, is 16.3 mₑ. At the edge's own wavevector, the next band of its spin lies 0.01 eV higher. Among the states within 0.1 eV of the edge, that vertical distance falls to zero.", "The gap of these bands, 1.04 eV, is well under HSE06's, 1.93, so their edges may be other states than the real ones, or have other shapes.", "The magnetic cell is twice as large as the crystal's primitive cell. That folds the bands, so the next band can be the same one, brought from another wavevector.", "A check of the slopes at some points suggests that the interpolation makes the holes about 8% too light."], "on_the_method": {"known_error": "We have no test on magnets or on bands as narrow as its electrons' and holes', whose masses depend strongly on the functional, and whose real carriers often hop as small polarons."}}, "run_times": {"this_property": ["r²SCAN+rVV10 single point with band energies, 7 runs (20 atoms, 80 k-points, spin-polarised): from 2.4 min (bands at 2 k-points) to 14 min (bands at 260 k-points) on 16 vCPUs, summing to 43 min.", "BoltzTraP2, band interpolation and Boltzmann transport (20 atoms, 24 bands, 557 irreducible k-points): 24 s on 4 vCPUs (Intel Xeon).", "Together these used 11 vCPU-hours."]}}